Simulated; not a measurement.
{"formula": "LiPa5Se8", "space_group": "I-4", "property": "Bader charges", "method": {"name": "r²SCAN, with Bader's analysis of the density", "program": "our DFT code", "known_error": "In our tests on over 100 crystals, our DFT code's and VASP's mean charges of an element differed by 0.01 e in the median, and by about 0.3 e at most, in perchlorates, where our DFT code's match a calculation with all the electrons."}, "notes": ["Sites are numbered by element in the order of the structure's list, and are given only where an element's atoms differ by 0.05 e or more.", "A Bader charge is not an oxidation state: in a salt it's usually smaller, and in an alloy it also counts how the atoms share the space.", "Our own script averages the atoms' charges, and gives any maximum of the density on a bond between two like atoms of a non-metal or metalloid to those atoms.", "Electrons between the atoms, as in an electride, count as an atom's unless the density has a maximum there.", "The values leave out spin–orbit coupling.", "The remaining notes are on the crystal's structure and ground state.", "Few compounds of Pa have been made, so a missing competing phase is likelier than usual.", "A partly filled 5f shell has several states in r²SCAN, and a calculation can end in one that is up to 0.1 eV per atom above the lowest, with another gap and another ranking of the magnetic orders.", "r²SCAN puts the filled 5f levels of protactinium too high and the empty ones too low, which can close a gap, and then makes its magnetic order unreliable.", "r²SCAN can give a metal moments that are too large, or that the real one lacks, and can choose the wrong order."], "caution": "The crystal's structure or ground state is in some doubt; see the notes after the results.", "values": {"mean_charges_e": {"Li": 0.91, "Pa": 1.8, "Se": -1.24}, "charges_of_unlike_sites_e": {"Pa1": 1.86, "Pa2": 1.79}, "mean_basin_volumes_Å3": {"Li": 4.2, "Pa": 21.7, "Se": 27.5}}, "structure": {"cell": {"a": 8.611, "c": 8.981}, "sites": [["Li", "2a", 0, 0, 0], ["Pa", "2c", 0, 0.5, 0.25], ["Pa", "8g", 0.1157, 0.2586, 0.6333], ["Se", "8g", 0.0745, 0.3115, 0.9602], ["Se", "8g", 0.0752, 0.18, 0.3137]], "relaxed_in": "r²SCAN", "starting_structure": "a calculated one from the Alexandria database"}, "ground_state": {"method": "r²SCAN", "program": "our DFT code", "energy_above_hull_meV_per_atom": 64, "magnetic_order": "ferromagnetic"}, "notes_on_the_results": {"notes": ["The remaining notes are on the crystal's structure and ground state.", "The ground state's moments on protactinium are the spins alone, without the orbital moments that spin–orbit coupling brings. The real moments on protactinium, and their order, may be quite different, or they may vanish.", "Spin–orbit coupling takes the ground state's density of states at the Fermi level from 0.50 to 0.95 per eV per atom. So large a change may come from a sharp peak, and is then unreliable."]}, "run_times": {"this_property": ["Our DFT code, r²SCAN single point with Bader charges (14 atoms, 256 k-points, spin-polarised): 13 min on 16 vCPUs (Intel Xeon)."]}}